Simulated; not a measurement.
{"formula": "Hf2FePdSb2", "space_group": "I-42d", "property": "spin–orbit splittings at the band edges", "method": {"name": "r²SCAN with spin–orbit coupling", "program": "dft", "known_error": "In our tests on 11 semiconductors with no atom heavier than tellurium, r²SCAN's split-off energies were typically 5% under the measured ones (in Carrier and Wei, arXiv:cond-mat/0403409), while its gaps are usually too narrow, and its spin splittings have had only one test against measurement (Sakano et al., arXiv:1205.3005)."}, "notes": ["The bands, and so the gap, were made self-consistent with spin–orbit coupling, with no atom moved.", "Coordinates of k are in the reciprocal axes of the conventional cell."], "caution": "The crystal's structure or ground state is in some doubt; see the notes after the results.", "values": {"r²SCAN_gap_without_the_coupling_eV": 0.96, "r²SCAN_gap_with_the_coupling_eV": 0.96, "valence_top_at": "near k = (0.53, 0.47, 0.08)", "conduction_bottom_at": "near k = (0.01, 0, 0.79)", "valence_spin_splitting_meV": 6, "valence_spin_splitting_coefficient_α_eV_Å": "under 0.05", "conduction_spin_splitting_meV": 1}, "structure": {"cell": {"a": 6.207, "c": 12.28}, "sites": [["Hf", "8d", 0.2379, 0.25, 0.125], ["Fe", "4a", 0, 0, 0], ["Pd", "4b", 0, 0, 0.5], ["Sb", "8d", 0.7655, 0.25, 0.125]], "relaxed_in": "r²SCAN", "starting_structure": "a calculated one from the Open Quantum Materials Database"}, "ground_state": {"method": "r²SCAN", "program": "dft", "energy_above_hull_meV_per_atom": 0, "magnetic_order": "none"}, "notes_on_the_results": {"notes": ["Without the coupling, neither edge is a threefold level that lies clear of the other bands, so no split-off energy is given.", "Spins at the valence edge: the band's two branches lie 6.4 meV apart. The edge lies 0.058 Å⁻¹ from the zone-boundary point k = (0.5, 0.5, 0), where time reversal makes them meet, and under 1 meV higher than the band there. Near that point they have no splitting that is linear in k, or one with a coefficient under 0.05 eV Å. The fit gives about 0.025, which is too small to be resolved here.", "Spins at the conduction edge: the band's two branches lie 1.1 meV apart. The edge lies 0.107 Å⁻¹ from the zone-boundary point k = (0, 0, 1), where time reversal makes them meet, and 35 meV lower than the band there. That is more than the splitting, so the edge has been moved by something else, and no linear coefficient describes it.", "The remaining notes are on the crystal's structure and ground state.", "Without spin–orbit coupling, a narrow gap in r²SCAN of a compound of Sb, Te, Hg or Tl can be too wide as well as too narrow."]}, "run_times": {"this_property": ["r²SCAN+SOC single point with band energies (12 atoms, 36 k-points, with a search for the band edges over many further k-points): 65 s on 16 vCPUs (AMD EPYC)."]}}